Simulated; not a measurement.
{"material": "amorphous SiO₂/largely crystalline HfO₂ with an oxide layer of 75% Dy and 25% La", "family": "dipole layers between amorphous silica and largely crystalline hafnia", "design": {"dopant": "La", "codopant": "Dy", "share": 75}, "added_cations_1e14_per_cm2": {"Dy": 5.44, "La": 1.81}, "method": "Learned potentials made this structure. NEP89 quenched the two films, and PET-MAD relaxed them, and then, with every mass set to 25 u, melted the middle of the stack at 5000 K, held it at 3200 K for 4.5 ps, cooled it to 1400 K in 9 ps and then to 100 K, and relaxed it. r²SCAN in our DFT code at 500 eV (PAW, Γ point, dipole correction) then relaxed it for up to 12 steps, towards 0.12 eV/Å. Atoms tagged 0 stayed where the potentials put them, and those tagged 2 moved as one body. The undoped stacks' and crystalline oxides' values were calculated beforehand in our DFT code, with the same PAW files. A threshold shift is the vacuum step of a blank, which is the same stack with a layer of HfO₂, less this stack's. The learned potential is poor for open 4f shells, so it melted Y in place of Dy, and only the DFT relaxation tells the two apart. There Dy is trivalent, with its 4f electrons held in the core, so their levels are left out of the gap.", "check_against_measurements": "This method missed its check: for six elements, differences between mean shifts were 0.32 V off, where 0.25 was allowed and predicting no change gives 0.44. That supports a large change's direction, and not its size. The other quantities are unchecked. Measured with Dy alone, in other stacks: about −0.25 V from a 1 nm cap, of which an unknown share reached the interface (Van Elshocht et al., Journal of Vacuum Science and Technology B 27, 209, 2009).", "limits": "There is no silicon channel, gate metal or fixed charge, and the layer was put at the interface by hand. The potentials have no explicit long-range electrostatics. PET-MAD's energies favour large dipoles more than r²SCAN's do, so it probably exaggerates differences between layers. The slab's free faces can set its gap. The melt's height is fixed by an assumed volume for each oxide, which the added thickness mostly repeats.", "note": "This is one small glass. Its step scatters from glass to glass by 0.6 to 1.2 V, depending on the layer, so only the mean of many is a prediction. A state's shares are as our DFT code divides it among the atoms, and another division would give other shares.", "caution": "Some of these results are doubtful; see the notes after them.", "zero_of_the_shifts": "The blank only adds HfO₂ to HfO₂, which should shift nothing, yet its vacuum step lies 0.26 ± 0.05 V from that of the stack with no layer, for an unknown cause. So the zero of these shifts is unsure by about that much, and those from the blank were mostly more negative than the measured ones.", "threshold_shift_of_all_cells_V": {"mean": -0.403, "standard_error": 0.076, "cells": 128, "mean_from_the_stack_with_no_layer": -0.138}, "r2SCAN": {"vacuum_step_hafnia_less_silica_eV": -2.173, "slab_gap_eV": 3.487, "highest_filled_state_shares": {"O": 0.94, "Si": 0.04, "Hf": 0.0, "La": 0.0, "Dy": 0.01}, "lowest_empty_state_shares": {"O": 0.44, "Si": 0.0, "Hf": 0.51, "La": 0.0, "Dy": 0.05}, "threshold_shift_V": 0.382, "largest_force_left_eV_per_angstrom": 0.073, "dopants": {"Dy": {"effective_coordination_number": 5.4, "oxygen_bond_angstrom": 2.275, "share_of_its_oxygens_on_Si": 0.42, "share_of_its_oxygens_on_Hf": 0.54}, "La": {"effective_coordination_number": 5.35, "oxygen_bond_angstrom": 2.409, "share_of_its_oxygens_on_Si": 0.33, "share_of_its_oxygens_on_Hf": 0.67}}, "Si_O_Si_bridges": 42, "oxygens_on_one_Si": 12, "O_O_bonds": 0}, "structure_from_the_learned_potentials": {"cell_angstrom": [10.5, 10.5, 29.0], "elements": "O O Si O Si O Si O O O O Si O Si O O Si O O O O O O Si O O O O Si O O O Si Si Si O O Si O O Si O Si O O Si Si O O Si O Si Si O Si Si O O O O O O O O O O O Si O O Si Si Hf O O Hf O Hf Hf O O O O O O Hf O Hf O O O O O Hf Hf O Hf Hf O O Hf Hf O O Hf Hf Hf O O Hf O Hf O O O O O O Hf Hf O O O Hf O Hf O O O O O O O O O O O O Hf O O O Hf Hf O La O O Dy O O Dy O O La O Dy O O O Dy O Dy Dy", "tags": "11100011000100101010111111001111011110100100110001010000101110011011010122222211221222221121222212211121121121211122221212121121112111112112112111111111111111111111", "positions_angstrom": [[7.244, 2.644, 10.163], [3.146, 5.547, 10.094], [0.726, 7.305, 13.755], [10.055, 2.446, 8.888], [4.059, 4.326, 5.938], [10.076, 6.903, 7.73], [1.701, 8.033, 11.13], [6.905, 0.029, 10.939], [9.13, 8.247, 5.852], [6.52, 6.773, 7.693], [8.006, 0.011, 5.784], [1.708, 0.392, 11.657], [5.602, 4.932, 5.873], [1.937, 6.441, 5.631], [1.34, 7.524, 9.651], [5.473, 0.71, 6.521], [6.44, 6.56, 11.215], [7.048, 4.171, 7.925], [7.303, 8.702, 14.048], [9.766, 10.467, 7.637], [9.231, 0.338, 10.059], [5.883, 7.605, 10.072], [5.063, 1.164, 9.57], [3.52, 1.573, 9.348], [6.6, 5.156, 10.436], [9.581, 7.442, 13.989], [3.003, 5.303, 5.092], [2.064, 6.485, 7.256], [8.28, 9.692, 10.649], [9.002, 4.625, 9.641], [3.319, 3.131, 9.64], [3.131, 7.924, 11.832], [3.913, 1.186, 6.365], [8.362, 8.06, 13.036], [7.452, 4.122, 9.527], [2.769, 0.344, 12.87], [1.047, 9.474, 11.321], [9.46, 9.825, 6.147], [7.83, 6.9, 12.029], [7.665, 1.368, 7.978], [1.809, 9.397, 5.888], [8.158, 8.388, 9.652], [6.841, 5.403, 6.87], [6.835, 9.361, 7.897], [8.911, 9.227, 12.066], [10.399, 3.805, 9.692], [6.793, 7.977, 8.752], [0.389, 10.054, 5.363], [3.007, 0.001, 5.655], [5.044, 5.749, 13.835], [3.948, 2.685, 5.646], [2.824, 4.51, 8.922], [1.074, 7.456, 8.091], [0.328, 6.162, 5.326], [9.141, 1.09, 8.653], [9.542, 6.713, 6.204], [6.157, 5.191, 14.896], [3.537, 4.511, 7.419], [6.491, 9.719, 16.838], [5.487, 2.045, 12.016], [1.154, 4.425, 8.884], [3.166, 1.264, 7.81], [1.465, 8.93, 7.451], [10.03, 2.895, 13.989], [1.164, 5.856, 14.298], [2.218, 7.992, 5.126], [0.429, 1.288, 12.079], [6.186, 1.491, 10.713], [8.254, 5.712, 6.09], [2.471, 0.823, 10.302], [6.946, 0.243, 7.027], [0.511, 2.777, 12.681], [9.793, 8.734, 23.47], [2.79, 2.237, 21.901], [8.038, 4.641, 23.897], [8.042, 0.827, 22.382], [9.788, 2.239, 21.898], [4.54, 0.827, 22.385], [10.048, 1.97, 15.913], [8.754, 0.351, 15.912], [2.79, 7.485, 21.885], [1.041, 9.879, 23.902], [6.359, 6.476, 18.055], [8.044, 9.883, 23.903], [9.792, 4.957, 22.082], [6.292, 8.736, 23.474], [6.29, 10.212, 22.093], [1.043, 6.072, 22.365], [8.032, 3.493, 19.733], [3.146, 4.967, 17.62], [4.538, 9.882, 23.908], [4.338, 6.367, 20.157], [9.796, 7.485, 21.882], [2.792, 3.49, 23.483], [6.291, 3.493, 23.478], [8.039, 2.197, 23.854], [2.776, 1.688, 19.748], [9.79, 3.491, 23.48], [9.793, 10.211, 22.086], [1.271, 6.212, 20.209], [2.499, 3.147, 16.874], [9.704, 2.218, 19.8], [4.543, 2.195, 23.858], [6.012, 3.813, 18.061], [6.35, 7.547, 19.735], [1.041, 0.826, 22.38], [7.746, 4.996, 18.38], [1.667, 3.285, 19.034], [1.041, 7.436, 23.841], [8.253, 10.409, 18.038], [1.042, 4.635, 23.898], [6.124, 3.511, 16.032], [4.18, 3.466, 20.027], [4.649, 0.924, 20.261], [6.291, 4.958, 22.077], [8.044, 7.443, 23.836], [6.286, 2.238, 21.898], [2.793, 4.955, 22.084], [2.852, 4.951, 19.587], [8.042, 6.076, 22.363], [7.792, 8.797, 19.28], [4.543, 4.639, 23.899], [7.961, 6.235, 20.177], [2.791, 8.734, 23.473], [0.899, 1.089, 20.321], [6.848, 10.412, 15.015], [1.037, 2.192, 23.855], [10.042, 9.301, 18.066], [9.369, 6.071, 17.804], [4.081, 3.148, 15.634], [6.293, 7.488, 21.884], [4.861, 8.747, 18.996], [2.182, 7.682, 17.954], [9.519, 1.671, 17.915], [8.337, 0.865, 20.143], [3.675, 1.811, 17.87], [4.545, 7.442, 23.836], [3.729, 9.428, 16.405], [6.014, 2.535, 19.699], [2.791, 10.21, 22.089], [4.176, 4.526, 13.272], [5.048, 0.03, 14.217], [4.542, 6.074, 22.363], [4.689, 10.455, 17.883], [5.442, 6.544, 12.471], [4.233, 7.035, 16.935], [0.285, 3.77, 11.326], [0.583, 3.708, 16.43], [3.633, 8.97, 13.755], [1.49, 8.509, 14.528], [6.634, 1.964, 15.025], [9.783, 7.508, 19.378], [4.21, 6.916, 14.633], [6.414, 1.139, 18.318], [9.746, 5.347, 15.593], [2.045, 3.141, 13.033], [2.462, 5.164, 12.116], [2.659, 10.272, 18.821], [8.131, 3.977, 16.555], [0.828, 7.026, 12.12], [4.104, 2.084, 13.566], [1.337, 1.23, 16.178], [1.498, 9.523, 16.892], [2.856, 8.341, 19.859]]}, "structure_after_r2SCAN": {"cell_angstrom": [10.5, 10.5, 29.0], "elements": "O O Si O Si O Si O O O O Si O Si O O Si O O O O O O Si O O O O Si O O O Si Si Si O O Si O O Si O Si O O Si Si O O Si O Si Si O Si Si O O O O O O O O O O O Si O O Si Si Hf O O Hf O Hf Hf O O O O O O Hf O Hf O O O O O Hf Hf O Hf Hf O O Hf Hf O O Hf Hf Hf O O Hf O Hf O O O O O O Hf Hf O O O Hf O Hf O O O O O O O O O O O O Hf O O O Hf Hf O La O O Dy O O Dy O O La O Dy O O O Dy O Dy Dy", "tags": "11100011000100101010111111001111011110100100110001010000101110011011010122222211221222221121222212211121121121211122221212121121112111112112112111111111111111111111", "positions_angstrom": [[7.269, 2.612, 10.17], [3.126, 5.527, 10.083], [0.522, 7.191, 13.681], [10.055, 2.446, 8.888], [4.059, 4.326, 5.938], [10.076, 6.903, 7.73], [1.584, 7.971, 11.112], [6.874, -0.019, 10.885], [9.13, 8.247, 5.852], [6.52, 6.773, 7.693], [8.006, 0.011, 5.784], [1.615, 0.322, 11.572], [5.602, 4.932, 5.873], [1.937, 6.441, 5.631], [1.322, 7.434, 9.639], [5.473, 0.71, 6.521], [6.352, 6.483, 11.128], [7.048, 4.171, 7.925], [7.04, 8.504, 13.83], [9.766, 10.467, 7.637], [9.208, 0.313, 10.048], [5.847, 7.599, 10.041], [5.074, 1.204, 9.516], [3.516, 1.57, 9.34], [6.488, 5.083, 10.358], [9.381, 7.307, 13.933], [3.003, 5.303, 5.092], [2.064, 6.485, 7.256], [8.26, 9.663, 10.623], [8.966, 4.627, 9.64], [3.23, 3.113, 9.649], [2.975, 7.807, 11.864], [3.913, 1.186, 6.365], [8.221, 7.933, 12.921], [7.43, 4.086, 9.512], [2.578, 0.214, 12.854], [0.945, 9.428, 11.178], [9.46, 9.825, 6.147], [7.779, 6.773, 11.887], [7.665, 1.368, 7.978], [1.809, 9.397, 5.888], [8.161, 8.354, 9.634], [6.841, 5.403, 6.87], [6.835, 9.361, 7.897], [8.832, 9.158, 12.059], [10.373, 3.829, 9.648], [6.793, 7.977, 8.752], [0.389, 10.054, 5.363], [3.007, 0.001, 5.655], [4.905, 5.577, 13.668], [3.948, 2.685, 5.646], [2.8, 4.509, 8.903], [1.074, 7.456, 8.091], [0.328, 6.162, 5.326], [9.141, 1.09, 8.653], [9.542, 6.713, 6.204], [5.972, 5.019, 14.776], [3.537, 4.511, 7.419], [6.311, 9.425, 16.59], [5.481, 1.954, 11.992], [1.126, 4.446, 8.843], [3.166, 1.264, 7.81], [1.465, 8.93, 7.451], [9.799, 2.784, 13.808], [0.976, 5.73, 14.178], [2.218, 7.992, 5.126], [0.346, 1.26, 11.914], [6.19, 1.462, 10.677], [8.254, 5.712, 6.09], [2.522, 0.772, 10.316], [6.946, 0.243, 7.027], [0.387, 2.714, 12.588], [9.572, 8.344, 23.191], [2.568, 1.847, 21.622], [7.817, 4.251, 23.618], [7.82, 0.437, 22.103], [9.566, 1.849, 21.62], [4.319, 0.437, 22.106], [9.812, 1.719, 15.698], [8.591, 0.047, 15.663], [2.568, 7.095, 21.606], [0.82, 9.489, 23.623], [6.164, 6.125, 17.803], [7.823, 9.493, 23.624], [9.57, 4.567, 21.803], [6.07, 8.346, 23.195], [6.068, 9.822, 21.814], [0.822, 5.682, 22.086], [7.835, 3.138, 19.5], [2.932, 4.63, 17.391], [4.316, 9.492, 23.629], [4.113, 6.008, 19.882], [9.575, 7.095, 21.603], [2.57, 3.1, 23.204], [6.069, 3.103, 23.199], [7.818, 1.807, 23.575], [2.558, 1.325, 19.469], [9.568, 3.101, 23.202], [9.571, 9.821, 21.807], [1.032, 5.831, 19.955], [2.275, 2.819, 16.611], [9.497, 1.863, 19.542], [4.321, 1.805, 23.579], [5.82, 3.492, 17.842], [6.154, 7.199, 19.463], [0.82, 0.436, 22.102], [7.564, 4.658, 18.154], [1.446, 2.925, 18.772], [0.82, 7.046, 23.562], [8.053, 10.06, 17.79], [0.82, 4.245, 23.619], [5.943, 3.268, 15.813], [3.956, 3.097, 19.768], [4.433, 0.551, 19.983], [6.07, 4.568, 21.798], [7.823, 7.053, 23.557], [6.065, 1.848, 21.619], [2.572, 4.565, 21.805], [2.619, 4.585, 19.338], [7.82, 5.686, 22.084], [7.586, 8.442, 19.012], [4.321, 4.249, 23.62], [7.761, 5.882, 19.92], [2.57, 8.344, 23.194], [0.682, 0.715, 20.05], [6.679, 10.218, 14.806], [0.816, 1.802, 23.576], [9.829, 8.973, 17.825], [9.15, 5.766, 17.546], [3.916, 2.901, 15.432], [6.072, 7.098, 21.605], [4.654, 8.382, 18.723], [1.909, 7.359, 17.744], [9.304, 1.349, 17.665], [8.139, 0.491, 19.872], [3.453, 1.455, 17.587], [4.323, 7.052, 23.557], [3.521, 9.076, 16.171], [5.802, 2.198, 19.445], [2.57, 9.82, 21.81], [4.085, 4.353, 13.047], [4.837, -0.06, 14.168], [4.32, 5.684, 22.084], [4.496, 10.12, 17.633], [5.375, 6.446, 12.391], [4.008, 6.669, 16.723], [0.273, 3.789, 11.283], [0.372, 3.437, 16.217], [3.449, 8.85, 13.777], [1.272, 8.387, 14.461], [6.556, 1.77, 14.825], [9.603, 7.16, 19.105], [3.963, 6.673, 14.441], [6.201, 0.814, 18.078], [9.513, 5.053, 15.315], [1.887, 3.061, 13.06], [2.317, 5.086, 12.046], [2.459, 9.924, 18.569], [7.966, 3.645, 16.35], [0.633, 6.99, 12.05], [3.939, 1.944, 13.389], [1.106, 0.97, 15.955], [1.264, 9.239, 16.688], [2.661, 7.993, 19.601]]}, "notes_on_the_results": {"known_limit": "Where our DFT code holds a lanthanide's 4f shell in the core, it uses pslibrary's PAW files with an added f projector. That projector was set by agreement with VASP, so a repeat in VASP isn't wholly independent. "}, "run_times": ["melt and quench of 2 cells with the learned potential PET-MAD, 64 runs (164 atoms): 2,496 to 7,906 s each on 4 vCPUs (AMD EPYC, Intel Xeon).", "r²SCAN relaxation in our DFT code, 128 runs (164 atoms): 144 to 1,318 s each on 16 vCPUs (AMD EPYC, Intel Xeon).", "HSE06 single point in our DFT code, 4 runs (164 atoms): 440 to 667 s each on 16 vCPUs (AMD EPYC)."]}